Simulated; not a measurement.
{"formula": "KUOS2", "space_group": "P2_1/m", "property": "electric field gradients and quadrupole couplings", "method": {"name": "r²SCAN+rVV10", "program": "dft", "known_error": "In our tests on 74 crystals, none a known magnet or with a U, 83 quadrupole couplings lay typically 10% from the measured ones, but small ones can be far off, and in four salts with nearly degenerate d orbitals Fe's Mössbauer splittings were mostly 1.6 to 3 times too large."}, "notes": ["The gradients are for atoms at rest. Vzz is the tensor's principal value of largest size. A coupling is the size of eQVzz/h, for the isotope's tabulated quadrupole moment Q (Stone, IAEA, INDC(NDS)-0833, 2021). A site's number counts its element's sites in the structure's order.", "Spin–orbit coupling is left out, which can move the gradients at and beside U. In our tests it moved some heavy elements' by next to nothing, and Bi's in Bi₂Se₃ by over half.", "The gradients are those of the magnetic state, whose order, uneven filling of the orbitals or slight distortion can give a site a gradient or an asymmetry that the structure's symmetry forbids. Where it makes a site's atoms differ, the largest is given. An NQR line leaves out the hyperfine field of that order, which would split it.", "The remaining notes are on the crystal's structure and ground state.", "A partly filled 5f shell has several states in r²SCAN, and a calculation can end in one that is up to 0.1 eV per atom above the lowest, with another gap and another ranking of the magnetic orders.", "The ground state's moments on uranium are the spins alone, without the orbital moments that spin–orbit coupling brings. The real moments on uranium, and their order, may be quite different, or they may vanish.", "r²SCAN puts the filled 5f levels of uranium too high and the empty ones too low, so the real gap may be much wider than r²SCAN's.", "With spin–orbit coupling a gap in r²SCAN+rVV10 is usually too narrow, so it needn't be nearer the real one than the gap without.", "r²SCAN+rVV10 can choose the wrong magnetic order, or give one to a crystal that really has none."], "caution": "Some of these results are doubtful; see the notes after them.", "structure": {"cell": {"a": 7.336, "b": 4.072, "c": 8.614, "beta": 105.27}, "sites": [["K", "2e", 0.1964, 0.25, 0.3153], ["U", "2e", 0.3069, 0.25, 0.8197], ["O", "2e", 0.0469, 0.25, 0.7576], ["S", "2e", 0.6589, 0.25, 0.3697], ["S", "2e", 0.6856, 0.25, 0.9592]], "relaxed_in": "r²SCAN+rVV10", "starting_structure": "a calculated one from the Alexandria database"}, "values": {"sites": {"K": {"Vzz_1e21_V_per_m2": 1.55, "asymmetry": 0.08, "Vzz_axis": "at 88° to its shortest bond (to O)", "isotope": "39K", "quadrupole_coupling_size_MHz": 2.26, "highest_NQR_line_MHz": 1.13}, "U": {"Vzz_1e21_V_per_m2": null}, "O": {"Vzz_1e21_V_per_m2": -0.96, "asymmetry": 0.06, "isotope": "17O", "quadrupole_coupling_size_MHz": 0.594, "highest_NQR_line_MHz": 0.178}, "S1": {"Vzz_1e21_V_per_m2": -1.53, "asymmetry": 0.45, "isotope": "33S", "quadrupole_coupling_size_MHz": 2.57, "highest_NQR_line_MHz": 1.33}, "S2": {"Vzz_1e21_V_per_m2": 1.0, "asymmetry": 0.95, "isotope": "33S", "quadrupole_coupling_size_MHz": 1.69, "highest_NQR_line_MHz": 0.962}}}, "ground_state": {"method": "r²SCAN+rVV10", "program": "dft", "energy_above_hull_meV_per_atom": 60, "magnetic_order": "antiferromagnetic"}, "notes_on_the_results": {"notes": ["In 10²¹ V/m², Vzz comes out as +16.2 (asymmetry 0.89) at U. That isn't given as a value, since the f shell may be partly filled, and this calculation can't be relied on for which of its orbitals are filled.", "Where the asymmetry is near 1, Vzz's sign and axis say little."]}, "run_times": {"this_property": ["r²SCAN+rVV10 single point with electric field gradients (20 atoms, 80 k-points, spin-polarised): 2.8 min on 16 vCPUs (Intel Xeon)."]}}